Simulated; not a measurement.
{"formula": "AgMn2Cl8", "space_group": "P-1", "property": "refractive index and optical absorption", "method": {"name": "r²SCAN+U+rVV10 by independent particles, moved to HSE06's gap, without excitons, local fields, phonons or spin–orbit coupling", "program": "dft", "known_error": "We have no test on magnets, and in our tests on 54 other crystals with direct gaps over 1.2 eV, it missed the refractive index measured below the gap by 3% on average."}, "notes": ["HSE06 can hold up moments and open a false gap in a compound that is really a metal, as many with one d electron or a mixed valence are.", "The onsets share the error of HSE06's gap. In our tests on 44 magnetic insulators of 3d metals, HSE06 missed the measured gap, mostly an edge of absorption, by 0.7 eV on average, and was usually too wide.", "The remaining notes are on the crystal's structure and ground state.", "r²SCAN+U+rVV10 can choose the wrong magnetic order, or give one to a crystal that really has none."], "caution": "Some of these results are doubtful; see the notes after them.", "structure": {"cell": {"a": 3.727, "b": 8.038, "c": 8.762, "alpha": 86.68, "beta": 83.4, "gamma": 88.83}, "sites": [["Ag", "1a", 0, 0, 0], ["Mn", "2i", 0.5368, 0.2686, 0.2732], ["Cl", "2i", 0.0347, 0.7032, 0.9454], ["Cl", "2i", -0.043, 0.7737, 0.5527], ["Cl", "2i", 0.4985, 0.5399, 0.2789], ["Cl", "2i", 0.5383, -0.0198, 0.2276]], "relaxed_in": "r²SCAN+U+rVV10 (U = 1.7 eV on Mn)", "starting_structure": "a calculated one from the Alexandria database"}, "values": {"refractive_index_at_long_wavelengths": 2.32, "electronic_permittivity": 5.37, "refractive_index_at_589_nm": 1.96, "refractive_index_at_589_nm_by_polarisation": {"at 40° from b": 1.86, "at 40° from a": 1.86, "at 51° from b": 2.63}, "birefringence_at_long_wavelengths": 0.937, "birefringence_at_589_nm": 0.775, "abbe_number": null, "onset_of_direct_absorption_at_1_per_μm_eV": 1.47, "onset_above_band_gap_eV": 0.02, "onset_of_direct_absorption_at_10_per_μm_eV": 1.48, "direct_absorption_at_589_nm_per_μm": 19, "efficiency_of_an_ideal_solar_cell_0.5_μm_thick_by_direct_absorption_percent": 31.3}, "ground_state": {"method": "r²SCAN+U+rVV10", "program": "dft", "energy_above_hull_meV_per_atom": 45, "magnetic_order": "antiferromagnetic"}, "notes_on_the_results": {"notes": ["Every transition is moved up by 0.89 eV, which makes the least direct gap 1.47 eV, as in HSE06. The band gap in HSE06 is 1.45 eV, and without phonons nothing is absorbed between the two.", "The transition across r²SCAN+U+rVV10's least direct gap is weak: its Kane energy 2|p|²/m is 0.02 eV, as a mean over polarisations. No transition at that point up to 3.0 eV higher has a mean Kane energy of 1 eV. But absorption is strong just above that gap, so the transition across the least direct gap doesn't describe the edge.", "Up to 8 eV, the mean ε₂, smoothed by 0.1 eV, has peaks of 4.5 at 2.0 eV, 3.0 at 5.2 eV and 1.8 at 7.2 eV.", "Light of 589 nm lies above the direct gap, so the index there is the real part of a complex one, which we haven't tested and which can change fast with the wavelength. The mean index doesn't rise from 656 nm to 486, where it is 2.88 and 2.13, so it has no Abbe number.", "Sunlight (AM1.5G) offers 30.7 mA/cm² above the band gap of 1.45 eV, of which a film 500 nm thick on a mirror, with no reflection at its front, absorbs 29.4. With only the radiative loss of a perfect absorber with that gap, a film's efficiency would be 31.3%. That is as uncertain as the absorption near the edge.", "The shift exceeds the gap that it corrects, so the strength of the absorption near the edge is uncertain. Where that absorption is strong, the index is uncertain too, even at long wavelengths. In a magnet one shift for all transitions is crude, and those within an ion's own shell, which colour many such crystals, are missing. Local fields would lower the index and the absorption most for light polarised perpendicular to its chains.", "The remaining notes are on the crystal's structure and ground state.", "The crystal's relaxation moved far from the starting structure.", "The crystal has moments on Ag, which has no U, and in our tests on such compounds the gap in r²SCAN+U+rVV10 was typically a third of HSE06's."]}, "run_times": {"this_property": ["HSE06 single point with band energies (22 atoms, 18 k-points, bands at 8 k-points, spin-polarised): 82 s on 32 vCPUs (Intel Xeon).", "r²SCAN+U+rVV10 single point with independent-particle optics (22 atoms, 80 k-points, 40-point k-mesh for the optics, 221 bands, k·p interpolation between the k-points, spin-polarised): 2.1 min on 16 vCPUs (Intel Xeon).", "r²SCAN+U+rVV10 single point with independent-particle optics (22 atoms, 80 k-points, 1 k-point for the optics, 53 empty bands, spin-polarised): 54 s on 16 vCPUs (AMD EPYC).", "Together these used 91 vCPU-minutes."]}}